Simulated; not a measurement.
{"formula": "KBCF6", "space_group": "P2_1/c", "property": "refractive index and optical absorption", "method": {"name": "r²SCAN by independent particles, moved to HSE06's gap, without excitons, local fields, phonons or spin–orbit coupling", "program": "dft", "known_error": "In our tests on 54 crystals with direct gaps over 1.2 eV, it missed the refractive index measured below the gap by 3% on average, while Abbe numbers were about a quarter too high, and absorption near the edge was often only half the measured."}, "notes": ["The onsets rest on HSE06's gap, which is too narrow in such halides, and leave out excitons, which lower a real edge and so take back part of that error. In our tests on five, that gap lay from 1.5 eV under the measured edge of absorption to 0.3 above it.", "The remaining notes are on the crystal's structure and ground state.", "The gap of a halide in r²SCAN is typically 25 to 35% too narrow, by our tests."], "structure": {"cell": {"a": 4.776, "b": 16.272, "c": 6.283, "beta": 102.85}, "sites": [["K", "4e", 0.1891, 0.1547, 0.226], ["B", "4e", 0.2769, 0.6618, 0.8431], ["C", "4e", 0.3844, 0.5814, 0.7266], ["F", "4e", 0.0298, 0.6946, 0.7057], ["F", "4e", 0.1983, 0.5168, 0.7066], ["F", "4e", 0.2206, 0.6379, 0.0441], ["F", "4e", 0.3581, 0.0522, 0.6653], ["F", "4e", 0.4118, 0.5969, 0.517], ["F", "4e", 0.5029, 0.2209, 0.6169]], "relaxed_in": "r²SCAN", "starting_structure": "a measured one from the Crystallography Open Database"}, "values": {"refractive_index_at_long_wavelengths": 1.37, "electronic_permittivity": 1.89, "refractive_index_at_589_nm": 1.38, "refractive_index_at_589_nm_by_polarisation": {"along b": 1.37, "at 36° from c": 1.38, "at 49° from a": 1.39}, "birefringence_at_long_wavelengths": 0.023, "birefringence_at_589_nm": 0.023, "abbe_number": 120, "onset_of_direct_absorption_at_1_per_μm_eV": 9.56, "onset_above_band_gap_eV": 0.36, "onset_of_direct_absorption_at_10_per_μm_eV": 10.14, "direct_absorption_at_589_nm_per_μm": 0, "efficiency_of_an_ideal_solar_cell_0.5_μm_thick_by_direct_absorption_percent": 0.0}, "ground_state": {"method": "r²SCAN", "program": "dft", "energy_above_hull_meV_per_atom": 219, "magnetic_order": "none"}, "notes_on_the_results": {"notes": ["Every transition is moved up by 1.15 eV, which makes the least direct gap 9.23 eV, as in HSE06. The band gap in HSE06 is 9.19 eV, and without phonons nothing is absorbed between the two.", "The transition across r²SCAN's least direct gap, at Γ, is forbidden or nearly so: its Kane energy 2|p|²/m is under 0.01 eV. The first transition at that point whose mean Kane energy is 1 eV or more lies 1.86 eV higher.", "Direct absorption that is under 1 per μm, but can still matter in a thick piece, begins at the least direct gap of 9.23 eV.", "Some polarisation reaches 1 per μm at 9.52 eV, and at 9.66 eV all of them do, a spread of 0.13 eV. The first polarisation lies along b and the last at 28° from a, 90° apart.", "Up to 16 eV, the mean ε₂, smoothed by 0.1 eV, has peaks of 0.94 at 11.1 eV, 0.99 at 13.0 eV and 1.4 at 14.9 eV."]}, "run_times": {"this_property": ["HSE06 single point with band energies (36 atoms, 12 k-points, bands at 7 k-points): 26 s on 16 vCPUs (AMD EPYC).", "r²SCAN single point with independent-particle optics (36 atoms, 40 k-points, 20-point k-mesh for the optics, 241 bands, k·p interpolation between the k-points): 39 s on 16 vCPUs (AMD EPYC).", "r²SCAN single point with independent-particle optics (36 atoms, 40 k-points, 1 k-point for the optics, 84 empty bands): 21 s on 16 vCPUs (AMD EPYC).", "Together these used 23 vCPU-minutes."]}}